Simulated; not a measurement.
{"formula": "InCr2S4", "space_group": "Fd-3m", "property": "magnetic moments under pressure", "method": {"name": "r²SCAN, from cells of slightly less and more volume with the shape and atoms relaxed, at 0 K", "program": "dft", "known_error": "In our tests of r²SCAN on three strongly magnetic metals, the net moment's fall with pressure was within 12% of the measured one in two of them, but three times too small in YFe₂, and in 29 crystals whose d ln m/d ln V was 1 or more, another meta-GGA found no magnetic order in half, and typically differed by a factor of two in the rest."}, "notes": ["The remaining notes are on the crystal's structure and ground state.", "Without a U, r²SCAN can turn an insulating sulfide or selenide with moments into a metal, as r²SCAN did GaV₄S₈ in our tests, though most such metals had no gap in HSE06 either.", "r²SCAN can give a metal moments that are too large, or that the real one lacks, and can choose the wrong order."], "structure": {"origin_choice": 2, "cell": {"a": 10.384}, "sites": [["In", "8a", 0.125, 0.125, 0.125], ["Cr", "16d", 0.5, 0.5, 0.5], ["S", "32e", 0.2642, 0.2642, 0.2642]], "relaxed_in": "r²SCAN", "starting_structure": "a calculated one from the Alexandria database"}, "values": {"log_moment_slope_with_log_volume": 0.43, "hydrostatic_bulk_modulus_GPa": 83.3}, "ground_state": {"method": "r²SCAN", "program": "dft", "energy_above_hull_meV_per_atom": 22, "magnetic_order": "ferromagnetic"}, "notes_on_the_results": {"notes": ["With 2% less and more volume (steps of 0.02 in ln V), and the shape and atoms relaxed, in the same magnetic order, the pressure changes by +1.72 and −1.61 GPa, which is a bulk modulus of 83.3 GPa.", "The integral of the spin density's size, which is 1.07 μB per atom, changes by −0.95% when squeezed and by +0.79% when stretched, so d ln m/d ln V is 0.43. The net moment changes by −0.031 and +0.012 μB per formula unit."]}, "run_times": {"this_property": ["r²SCAN relaxation in a fixed cell, 3 runs (14 atoms, 7×7×7 k-mesh, spin-polarised): from 10 s (1 step) to 15 s (3 steps) on 16 vCPUs (AMD EPYC), summing to 38 s."]}}